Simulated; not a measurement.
{"formula": "ErWB4", "space_group": "Pbam", "property": "elastic stiffness", "method": {"name": "r²SCAN, from the stresses under strains of about 1% with the atoms relaxed, at 0 K", "program": "our DFT code", "known_error": "In our tests of r²SCAN on semiconductors and insulators without moments, the bulk modulus was typically 6% from the measured one (167 crystals), and the shear modulus 4%, mostly too high (57)."}, "notes": ["The constants are the independent ones, in Voigt's notation, with x along a and y in the plane of a and b.", "The first three moduli are a polycrystal's, as Hill's means of Reuss's and Voigt's bounds, and they give the sound speeds and the Debye temperature. The hydrostatic bulk modulus is a single crystal's, in the limit of zero pressure. The minimum conductivity is Cahill's estimate of what vibrations alone would carry in the same solid fully disordered, at high temperature, and isn't the crystal's.", "An elastically stable crystal can still have unstable vibrations.", "With 4f held in the core, any softening from those electrons' order or their response to a strain is left out. In our tests on 19 such crystals of trivalent lanthanides, eight of them elements, the bulk modulus was typically 4% from the measured one.", "The values leave out spin–orbit coupling.", "The remaining notes are on the crystal's structure and ground state.", "Er is calculated as trivalent, with its 4f electrons held in the core, so their moment and levels are left out. Its PAW file is pslibrary's, regenerated with an added f projector that was set by agreement with VASP.", "In an intermetallic compound, boride, carbide or silicide of a transition metal, the gap in r²SCAN can be too wide as well as too narrow.", "The ground state's values with spin–orbit coupling are our DFT code's without it, plus the changes that VASP finds in r²SCAN, since our DFT code can't add it with our PAW files that hold 4f electrons in the core."], "values": {"bulk_modulus_GPa": 235, "shear_modulus_GPa": 208, "young_modulus_GPa": 482, "poisson_ratio": 0.16, "elastically_stable": true, "elastic_constants_GPa": {"C11": 514, "C12": 97.3, "C13": 105, "C22": 510, "C23": 115, "C33": 455, "C44": 217, "C55": 215, "C66": 225}, "density_g_per_cm3": 10.5, "hydrostatic_bulk_modulus_GPa": 234, "bulk_modulus_bounds_GPa": [234, 235], "shear_modulus_bounds_GPa": [207, 209], "universal_anisotropy_index": 0.03, "bulk_over_shear_modulus": 1.13, "young_moduli_along_x_y_z_GPa": [480, 470, 415], "linear_compressibilities_along_x_y_z_per_TPa": [1.37, 1.35, 1.54], "longitudinal_sound_speed_km_per_s": 6.99, "transverse_sound_speed_km_per_s": 4.46, "mean_sound_speed_km_per_s": 4.9, "debye_temperature_K": 668, "minimum_lattice_thermal_conductivity_W_per_m_K": 1.9}, "structure": {"cell": {"a": 5.998, "b": 11.586, "c": 3.599}, "sites": [["Er", "4g", 0.1277, 0.1492, 0], ["W", "4g", 0.1306, 0.4158, 0], ["B", "4h", 0.0233, 0.6938, 0.5], ["B", "4h", 0.1142, 0.5477, 0.5], ["B", "4h", 0.1331, 0.9682, 0.5], ["B", "4h", 0.2124, 0.8135, 0.5]], "relaxed_in": "r²SCAN", "starting_structure": "a calculated one from the Materials Project"}, "ground_state": {"method": "r²SCAN", "program": "our DFT code", "energy_above_hull_meV_per_atom": 0, "magnetic_order_without_4f_moments": "none"}, "run_times": {"this_property": ["Our DFT code, r²SCAN relaxation in a fixed cell for the elastic constants, 6 runs (24 atoms, 1,368 k-points, 5 steps): 4.4 to 5.2 min each on 16 vCPUs (AMD EPYC), summing to 28 min."]}}